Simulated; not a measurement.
{"formula": "CaLaCuFeO6", "space_group": "Pc", "property": "relaxed structure and formation energy", "method": {"name": "r²SCAN+U (U = 2.5 eV on Fe)", "program": "dft", "known_error": "On oxides and halides with a U in our tests, it missed measured formation enthalpies by 0.03 eV per atom and volumes by 1% on average. Its competing phases and elements may have used any of our builds. Put on one zero, their energies agreed within 0.13 meV per atom in nine of ten, but about one magnetic run in fifty ended in another state."}, "notes": ["A learned potential took the relaxation's first steps, and DFT finished it. No distortion of lower symmetry was looked for, except any that an order of spins or orbitals brings, so the crystal may be unstable against one.", "The hull is built from a list of measured and predicted phases of these elements, in the same method. Most of those were relaxed by a learned potential and then loosely by DFT, which in a few left the potential's cell as it was.", "The energies of the metals with a U, and of O₂, F₂ and Cl₂, each have a shift that is fitted to measured formation enthalpies.", "The states at the Fermi level are averaged over about 0.1 eV.", "A label such as O1 counts that element's sites, in the structure's order.", "Our list of phases has no other structure of this formula, so none was compared.", "The relaxed crystal is itself among the listed phases, one from the Materials Project.", "r²SCAN binds monovalent Cu in oxides too weakly against divalent Cu and the metal, by about 0.1 eV for each Cu atom in our test against measurement. So it makes Cu₂O unstable against CuO and Cu, though the real one is stable.", "r²SCAN+U can choose the wrong magnetic order, or give one to a crystal that really has none."], "caution": "Some of these results are doubtful; see the notes after them.", "values": {"formation_energy_eV_per_atom": -2.27, "energy_above_hull_meV_per_atom": 49, "band_gap_eV": 0.0, "states_at_fermi_level_per_eV_per_atom": 0.1, "unenhanced_sommerfeld_coefficient_mJ_per_K2_per_mol_of_atoms": 0.24, "density_g_per_cm3": 5.86, "volume_Å3_per_atom": 11.18, "magnetic_order": "antiferromagnetic", "kind_of_order_is_decided_in_this_method": false, "net_moment_μB_per_formula_unit": 0.0, "dimensions_of_bonding": 3, "is_polar": true, "nearest_neighbours_Å": {"Fe–O": 1.9, "Cu–O": 1.93, "Ca–O": 2.38, "La–O": 2.42}, "neighbours": {"Ca": "12 O (8 at 2.38 to 2.67 and 4 at 3.04 to 3.20 Å) [distorted CaO₁₂ cuboctahedron]", "La": "9 O at 2.42 to 2.93 Å [3 more O at 3.05 to 3.06 Å]", "Cu": "6 O at 1.93 to 2.00 Å [CuO₆ octahedron]", "Fe": "6 O (2 at 1.90 and 4 at 1.92 Å) [FeO₆ octahedron]", "O1 and O3": "1 Fe at 1.92 Å, 1 Cu at 1.99 to 2.00 Å (Fe–O–Cu 162 to 163°), 1 La at 2.45 Å and 2 Ca at 2.55 to 2.67 Å", "O2 and O6": "1 Fe at 1.92 Å, 1 Cu at 2.00 Å (Fe–O–Cu 158°), 1 Ca at 2.41 Å and 2 La at 2.62 to 2.70 Å", "O4": "1 Fe at 1.90 Å, 1 Cu at 1.94 Å (Fe–O–Cu 155°), 1 Ca at 2.38 Å and 2 La at 2.58 and 2.93 Å", "O5": "1 Fe at 1.90 Å, 1 Cu at 1.93 Å (Fe–O–Cu 159°), 1 La at 2.42 Å and 2 Ca at 2.47 and 3.04 Å"}, "shortest_distances_of_other_pairs_Å": {"Ca–Fe": 3.15, "Ca–Cu": 3.15, "La–Cu": 3.2, "La–Fe": 3.21, "Cu–Fe": 3.75, "Ca–La": 3.75}, "lowest_mixture_of_other_formulas": [{"formula": "LaFeO3", "space_group": "Pnma", "share_of_atoms": 0.5, "formation_energy_eV_per_atom": -2.848, "structure_is_from": "the Materials Project"}, {"formula": "CaCu2O4", "space_group": "I4_1/a", "share_of_atoms": 0.35, "formation_energy_eV_per_atom": -1.586, "structure_is_from": "the Materials Project"}, {"formula": "CaO2", "space_group": "C2/c", "share_of_atoms": 0.15, "formation_energy_eV_per_atom": -2.259, "structure_is_from": "OQMD"}], "energy_above_that_mixture_meV_per_atom": 49}, "structure": {"cell": {"a": 5.459, "b": 5.45, "c": 9.285, "beta": 125.95}, "sites": [["Ca", "2a", 0, 0.2121, 0], ["La", "2a", 0.4902, 0.2716, 0.5005], ["Cu", "2a", 0.7426, 0.252, 0.2497], ["Fe", "2a", 0.2436, 0.2508, 0.7508], ["O", "2a", 0.0537, 0.0198, 0.2817], ["O", "2a", 0.4169, 0.4735, 0.2124], ["O", "2a", 0.4815, 0.0284, 0.7199], ["O", "2a", 0.5649, 0.2605, -0.002], ["O", "2a", 0.9346, 0.235, 0.5027], ["O", "2a", 1.0045, 0.4633, 0.7881]], "relaxed_in": "r²SCAN+U (U = 2.5 eV on Fe)", "before_relaxation": {"source": "a calculated one from the Materials Project", "space_group": "Pc", "cell": {"a": 5.525, "b": 5.531, "c": 9.361, "beta": 125.56}, "sites": [["Ca", "2a", 0, 0.2067, 0], ["La", "2a", 0.4842, 0.2808, 0.499], ["Cu", "2a", 0.7407, 0.2509, 0.2491], ["Fe", "2a", 0.2405, 0.2499, 0.75], ["O", "2a", 0.0616, 0.027, 0.2861], ["O", "2a", 0.4086, 0.4678, 0.2078], ["O", "2a", 0.4801, 0.0324, 0.7124], ["O", "2a", 0.5783, 0.2668, 0.0049], ["O", "2a", 0.9131, 0.2291, 0.494], ["O", "2a", 1, 0.4616, 0.7918]]}}, "notes_on_the_results": {"notes": ["Through its 12 O, Ca shares faces with 5 La, 4 Cu and 4 Fe, an edge with 1 La, and corners with 12 Ca. Through its 9 O, La shares faces with 5 Ca, 1 Cu and 1 Fe, edges with 1 Ca, 3 Cu and 3 Fe, and corners with 6 La. Through its 6 O, Cu shares faces with 4 Ca and 1 La, edges with 3 La, and corners with 6 Fe. Through its 6 O, Fe shares faces with 4 Ca and 1 La, edges with 3 La, and corners with 6 Cu.", "The formation energy is relative to fcc Ca, double hcp La, fcc Cu, Fe's fitted energy and O₂'s fitted energy.", "The magnetic order is undecided, since the lowest states are too close to rank with confidence.", "Against the structure on which the magnetic orders were first compared, the lowest one's relaxation strains the crystal by up to 1.7%.", "Occupations of the d shells' natural orbitals, out of 1 for each spin, with U = 2.5 eV on Fe: Fe, majority 1.00 × 3, 0.87, 0.81 and minority 0.36, 0.34, 0.17, 0.16, 0.15.", "The electrons with a U may settle in several states, and this is the lowest that a search found in this cell.", "Its electrons could fill whole bands, but these overlap the next by at least 1.08 eV.", "The crystal comes out as a metal with its U, which suits insulators: a U favours moments, and an order of charges or orbitals that would open a gap can be missed."]}, "run_times": {"relaxation_and_ground_state": ["The learned potential PET-OMat, first guess at the structure, which DFT may not use (20 atoms): 11 s on 4 vCPUs (AMD EPYC).", "r²SCAN+U single point (20 atoms, 36 k-points, spin-polarised): 6.6 min on 4 vCPUs (AMD EPYC).", "r²SCAN+U search for the lowest filling of the orbitals, 2 runs (20 atoms, 12 k-points, spin-polarised, light settings): 29 to 41 s each on 4 vCPUs (AMD EPYC).", "r²SCAN+U single point, 13 runs (20 atoms): from 27 s (24 k-points, spin-polarised, light settings) to 59 s (108 k-points, light settings) on 4 vCPUs (AMD EPYC), summing to 8.7 min.", "r²SCAN+U single point, 22 runs (spin-polarised): from 21 s (20 atoms, 108 k-points, light settings) to 2.6 min (40 atoms, 210 k-points) on 16 vCPUs (AMD EPYC), summing to 16 min.", "r²SCAN+U relaxation, 5 runs (spin-polarised): from 1.8 min (20 atoms, 200 k-points, 6 steps) to 2.8 min (40 atoms, 96 k-points, 8 steps) on 16 vCPUs (AMD EPYC), summing to 10 min.", "r²SCAN+U single point with band energies (20 atoms, 420 k-points, bands at 436 k-points, spin-polarised): 3.3 min on 16 vCPUs (AMD EPYC).", "Together these used 9.2 vCPU-hours."]}}